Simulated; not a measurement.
{"formula": "RuAl8", "space_group": "I4/mmm", "property": "Mössbauer parameters", "of": {"nucleus": "99Ru"}, "method": {"name": "r²SCAN", "program": "dft", "known_error": "In our tests its isomer shifts missed 11 measured ones by 0.06 mm/s on average, of a range of 1.9."}, "notes": ["The parameters are for atoms at rest. Velocities are for the γ ray of 89.4 keV. The coupling is eQVzz, for the excited level's tabulated quadrupole moment Q of +231 mb (Stone, IAEA, INDC(NDS)-0833, 2021).", "The isomer shift is against Ru metal, from the density at the nucleus by a straight line that is fitted to the measured shifts of 11 sites. Four of those are complex ions, which we calculated in salts of our own choice. We haven't compared this nucleus's calculated couplings with measured ones."], "caution": "Some of these results are doubtful; see the notes after them.", "values": {"sites": {"Ru": {"isomer_shift_mm_per_s": -0.31, "quadrupole_coupling_mm_per_s": 0.16, "Vzz_1e21_V_per_m2": 2.07, "asymmetry": 0, "Vzz_axis": "along c"}}}, "structure": {"cell": {"a": 8.433, "c": 3.855}, "sites": [["Ru", "2a", 0, 0, 0], ["Al", "8h", 0.3409, 0.3409, 0], ["Al", "8i", 0.3241, 0, 0]], "relaxed_in": "r²SCAN", "starting_structure": "a calculated one from the Alexandria database"}, "ground_state": {"method": "r²SCAN", "program": "dft", "energy_above_hull_meV_per_atom": 94, "magnetic_order": "none"}, "notes_on_the_results": {"notes": ["At Ru, a coarser mesh of k-points changes the quadrupole coupling by 0.02 mm/s.", "By Löwdin's projections, Ru's d orbitals hold 7.63 electrons, and dxy + dx²−y² − (dxz + dyz)/2 − dz² is −0.05, with z along the axis of Vzz. These counts move charge from anions to cations, so they compare only between sites with like neighbours, and to about 0.03 electron. A positive imbalance makes Vzz more positive, but uneven p orbitals, which aren't counted, often outweigh it."]}, "run_times": {"this_property": ["r²SCAN single point with electric field gradients (9 atoms, 3,000 k-points): 8 s on 16 vCPUs (AMD EPYC).", "r²SCAN single point with electric field gradients (9 atoms, 1,440 k-points): 11 s on 4 vCPUs (AMD EPYC).", "r²SCAN single point (9 atoms, 648 k-points): 10 s on 4 vCPUs (AMD EPYC).", "Together these used 3.5 vCPU-minutes."]}}